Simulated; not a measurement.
{"formula": "BiAsO4", "space_group": "P2_1/c", "property": "refractive index and optical absorption", "method": {"name": "r²SCAN by independent particles, moved to HSE06's gap, without excitons, local fields, phonons or spin–orbit coupling", "program": "dft", "known_error": "In our tests on 54 crystals with direct gaps over 1.2 eV, it missed the refractive index measured below the gap by 3% on average, while Abbe numbers were about a quarter too high, and absorption near the edge was often only half the measured."}, "notes": ["If p, d or f levels of Bi form a band edge, spin–orbit coupling mixes them, which can shrink the spread between polarisations.", "The onsets share the error of HSE06's gap. In our tests on 56 compounds of Tl, Pb or Bi, HSE06 without spin–orbit coupling missed the measured gap by 0.5 eV on average, and was usually too wide.", "Coordinates of k are in the reciprocal axes of the conventional cell.", "The remaining notes are on the crystal's structure and ground state.", "With spin–orbit coupling a gap in r²SCAN is usually too narrow, so it needn't be nearer the real one than the gap without."], "caution": "Some of these results are doubtful; see the notes after them.", "structure": {"cell": {"a": 6.744, "b": 7.206, "c": 8.301, "beta": 126.66}, "sites": [["Bi", "4e", 0.1971, 0.1323, 0.2824], ["As", "4e", 0.3137, 0.6636, 0.202], ["O", "4e", 0.1347, 0.6433, 0.6124], ["O", "4e", 0.1629, 0.5035, 0.2372], ["O", "4e", 0.3599, 0.6018, 0.0267], ["O", "4e", 0.3878, 0.2076, 0.1084]], "relaxed_in": "r²SCAN", "starting_structure": "a measured one from the Crystallography Open Database"}, "values": {"refractive_index_at_long_wavelengths": 2.08, "electronic_permittivity": 4.33, "refractive_index_at_589_nm": 2.13, "refractive_index_at_589_nm_by_polarisation": {"along b": 2.11, "nearly perpendicular to the ab plane": 2.12, "at 3° from a": 2.17}, "birefringence_at_long_wavelengths": 0.055, "birefringence_at_589_nm": 0.058, "abbe_number": 29, "onset_of_direct_absorption_at_1_per_μm_eV": 4.95, "onset_above_band_gap_eV": 0.13, "onset_of_direct_absorption_at_10_per_μm_eV": 5.23, "direct_absorption_at_589_nm_per_μm": 0, "efficiency_of_an_ideal_solar_cell_0.5_μm_thick_by_direct_absorption_percent": 0.0}, "measured": ["Measured: refractive index 2.2 (rooseveltite, at 589 nm)."], "ground_state": {"method": "r²SCAN", "program": "dft", "energy_above_hull_meV_per_atom": 0, "magnetic_order": "none"}, "notes_on_the_results": {"notes": ["Every transition is moved up by 0.85 eV, which makes the least direct gap 4.94 eV, as in HSE06. The band gap in HSE06 is 4.82 eV, and without phonons nothing is absorbed between the two.", "The transition across r²SCAN's least direct gap, at a point near k = (0.5, 0.41, 0), is allowed: its Kane energy 2|p|²/m is 1.47 eV, as a mean over polarisations. That is summed over the 2 transitions within about 0.03 eV of the lowest. Another strong transition lies only 0.13 eV higher, and isn't counted.", "Some polarisation reaches 1 per μm at 4.94 eV, and at 5.04 eV all of them do, a spread of 0.09 eV. The first polarisation lies perpendicular to the bc plane and the last at 8° from c, 84° apart.", "Up to 12 eV, the mean ε₂, smoothed, has a peak of 6.9 at 6.9 eV.", "Spin–orbit coupling, which is left out, narrows the least direct gap by 0.52 eV, and may move the onsets by as much.", "The remaining notes are on the crystal's structure and ground state.", "Without spin–orbit coupling, a wide gap in r²SCAN of an oxide of Bi is typically within about 10% of the measured edge of absorption."]}, "run_times": {"this_property": ["HSE06 single point with band energies (24 atoms, 20 k-points, bands at 5 k-points): 23 s on 16 vCPUs (AMD EPYC).", "r²SCAN single point with independent-particle optics, 2 runs (24 atoms, 48 k-points): 30 s (1 k-point for the optics, 41 empty bands) and 9.7 min (71 empty bands) on 4 vCPUs (AMD EPYC).", "Together these used 47 vCPU-minutes."]}}